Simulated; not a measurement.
{"material": "PtCu3", "structure_type": "space group Pm-3m", "space_group": "Pm-3m (221)", "method": "Plane-wave PAW DFT, on a perfect, fully ordered crystal. r²SCAN, PBEsol and RPBE each relaxed it at 0 K within its space group, and searched its primitive cell for a lower electronic or magnetic state. Each keeps its own lattice. The main method is r²SCAN, whose lattice and moments any further method takes, with no such search. Spin–orbit coupling is left out unless it's named. Each film or square line is a flawless single crystal at 295 K, with the bulk's bands, and with walls that are assumed to scatter every electron diffusely. Grain boundaries, liners, surface states and confinement are left out, so the narrowest widths only show that model's limit. It's solved in the relaxation-time approximation, in which each state takes the transport time of the nearest patch of the Fermi surface in the bulk's full Boltzmann solution for scattering by phonons. A mean is over 192 evenly spread orientations, as for long grains in series.", "lab_check": "This model passed its lab check on elemental metals' films. With diffuse faces the main method differed from 16 measured rises in resistivity of thin single-crystal films, of 6 elemental metals and nearly all from one laboratory, by 39% on average (12 too low), where our limit for passing is 50%, and gave about half of the one magnet's. It differed from 12 less certain values by a factor of 1.5 on average. An earlier study of this model missed a stricter limit on more films. Lines are unchecked. No compound has a firm check.", "conventional_cell_by_method": {"r²SCAN": {"a_A": 3.6837}, "PBEsol": {"a_A": 3.6669}, "RPBE": {"a_A": 3.7635}}, "primitive_cell_in_r²SCAN": {"vectors_A": [[3.6837, 0.0, 0.0], [0.0, 3.6837, 0.0], [0.0, 0.0, 3.6837]], "fractional_sites": [["Pt", 0.0, 0.0, 0.0], ["Cu", 0.0, 0.5, 0.5], ["Cu", 0.5, 0.0, 0.5], ["Cu", 0.5, 0.5, 0.0]]}, "largest_difference_from_a_fuller_solution_on_the_Cartesian_axes_at_5_to_20_nm_percent": {"r²SCAN": 0.9, "PBEsol": 1.3, "RPBE": 1.1, "r²SCAN with spin–orbit coupling": 0.8}, "widths_nm": [2, 3, 4, 5, 7, 10, 15, 20, 30, 50], "mean_resistivity_uohm_cm": {"r²SCAN": {"bulk": 3.14, "film": [20.6, 15.5, 12.8, 11.1, 9.06, 7.44, 6.09, 5.38, 4.63, 4.02], "line": [47.3, 32.8, 25.5, 21.1, 16.1, 12.2, 9.2, 7.67, 6.12, 4.87]}, "PBEsol": {"bulk": 3.33, "film": [20.6, 15.6, 12.9, 11.2, 9.21, 7.6, 6.26, 5.55, 4.81, 4.2], "line": [46.8, 32.6, 25.4, 21.1, 16.1, 12.3, 9.32, 7.8, 6.27, 5.04]}, "RPBE": {"bulk": 3.56, "film": [22.0, 16.6, 13.7, 11.9, 9.79, 8.07, 6.65, 5.9, 5.11, 4.47], "line": [49.7, 34.6, 26.9, 22.3, 17.1, 13.0, 9.87, 8.27, 6.65, 5.35]}, "r²SCAN with spin–orbit coupling": {"bulk": 4.05, "film": [22.7, 17.2, 14.3, 12.5, 10.3, 8.6, 7.16, 6.4, 5.61, 4.96], "line": [49.3, 34.6, 27.1, 22.6, 17.4, 13.5, 10.3, 8.73, 7.13, 5.84]}}, "least_and_most_of_the_orientations_tried_in_r²SCAN_uohm_cm": {"film": {"5 nm": [9.14, 15.5], "10 nm": [6.48, 9.37], "20 nm": [4.92, 6.19]}, "line": {"5 nm": [17.1, 25.7], "10 nm": [10.4, 14.2], "20 nm": [6.83, 8.49]}}, "by_top_face_in_r²SCAN_uohm_cm": {"(001), with the current along [100]": {"film": {"5 nm": 9.15, "10 nm": 6.49, "20 nm": 4.92}, "line": {"5 nm": 17.1, "10 nm": 10.4, "20 nm": 6.83}}, "(001), with the current at right angles to [100]": {"film": {"5 nm": 9.15, "10 nm": 6.49, "20 nm": 4.92}, "line": {"5 nm": 17.1, "10 nm": 10.4, "20 nm": 6.83}}, "(110), with the current along [001]": {"film": {"5 nm": 10.1, "10 nm": 6.91, "20 nm": 5.1}, "line": {"5 nm": 17.2, "10 nm": 10.5, "20 nm": 6.88}}, "(110), with the current at right angles to [001]": {"film": {"5 nm": 15.5, "10 nm": 9.37, "20 nm": 6.19}, "line": {"5 nm": 21.9, "10 nm": 12.5, "20 nm": 7.79}}, "(111), with the current along [10-1]": {"film": {"5 nm": 12.3, "10 nm": 7.98, "20 nm": 5.62}, "line": {"5 nm": 21.9, "10 nm": 12.5, "20 nm": 7.78}}, "(111), with the current at right angles to [10-1]": {"film": {"5 nm": 12.3, "10 nm": 7.98, "20 nm": 5.62}, "line": {"5 nm": 21.5, "10 nm": 12.5, "20 nm": 7.8}}}, "mean_resistivity_of_a_10_nm_line": {"range_across_methods_as_percent_of_their_mean": 9.6, "over_copper's_in_the_same_functional": {"r²SCAN": 1.51, "PBEsol": 1.53, "RPBE": 1.5, "r²SCAN with spin–orbit coupling": 1.66}}, "mean_resistivity_of_a_5_nm_line": {"range_across_methods_as_percent_of_their_mean": 7.1, "over_copper's_in_the_same_functional": {"r²SCAN": 1.46, "PBEsol": 1.47, "RPBE": 1.45, "r²SCAN with spin–orbit coupling": 1.56}}, "run_times": ["r²SCAN relaxation of the crystal, with a search for lower electronic states, in the DFT code (4 atoms): 50 s on 32 vCPUs (Intel Xeon).", "PBEsol relaxation of the crystal, with a search for lower electronic states, in the DFT code (4 atoms): 12 s on 32 vCPUs (AMD EPYC).", "RPBE relaxation of the crystal, with a search for lower electronic states, in the DFT code (4 atoms): 24 s on 32 vCPUs (AMD EPYC 9755).", "r²SCAN phonons and phonon-limited resistivity, in the DFT code (4 atoms): 42 s on one H100.", "PBEsol phonons and phonon-limited resistivity, in the DFT code (4 atoms): 34 s on one H100.", "RPBE phonons and phonon-limited resistivity, in the DFT code (4 atoms): 33 s on one H100.", "r²SCAN with spin–orbit coupling phonons and phonon-limited resistivity, in the DFT code (4 atoms): 95 s on one H100."]}